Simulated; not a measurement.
{"material": "amorphous SiO₂/largely crystalline HfO₂ with an oxide layer of 75% Ba and 25% Po", "family": "dipole layers between amorphous silica and largely crystalline hafnia", "design": {"dopant": "Ba", "codopant": "Po", "share": 25}, "added_cations_1e14_per_cm2": {"Ba": 5.44, "Po": 1.81}, "method": "Learned potentials made this structure. NEP89 quenched the two films, and PET-MAD relaxed them, and then, with every mass set to 25 u, melted the middle of the stack at 5000 K, held it at 3200 K for 4.5 ps, cooled it to 1400 K in 9 ps and then to 100 K, and relaxed it. r²SCAN at 500 eV (PAW, Γ point, dipole correction) then relaxed it for up to 12 steps, towards 0.12 eV/Å. Atoms tagged 0 stayed where the potentials put them, and those tagged 2 moved as one body. The undoped stacks' and crystalline oxides' values were calculated beforehand in the DFT code, with the same PAW files. A threshold shift is the vacuum step of a blank, which is the same stack with a layer of HfO₂, less this stack's.", "check_against_measurements": "This method missed its check: for six elements, differences between mean shifts were 0.32 V off, where 0.25 was allowed and predicting no change gives 0.44. That supports a large change's direction, and not its size. The other quantities are unchecked. No measured shift was compared for Ba. No measured shift was compared for Po.", "limits": "There is no silicon channel, gate metal or fixed charge, and the layer was put at the interface by hand. The potentials have no explicit long-range electrostatics. PET-MAD's energies favour large dipoles more than r²SCAN's do, so it probably exaggerates differences between layers. The slab's free faces can set its gap. The melt's height is fixed by an assumed volume for each oxide, which the added thickness mostly repeats.", "note": "This is one small glass. Its step scatters from glass to glass by 0.6 to 1.2 V, depending on the layer, so only the mean of many is a prediction. A state's shares are as the DFT code divides it among the atoms, and another division would give other shares.", "zero_of_the_shifts": "The blank only adds HfO₂ to HfO₂, which should shift nothing, yet its vacuum step lies 0.26 ± 0.05 V from that of the stack with no layer, for an unknown cause. So the zero of these shifts is unsure by about that much, and those from the blank were mostly more negative than the measured ones.", "threshold_shift_of_all_cells_V": {"mean": -1.208, "standard_error": 0.083, "cells": 128, "mean_from_the_stack_with_no_layer": -0.944}, "r2SCAN": {"vacuum_step_hafnia_less_silica_eV": 0.246, "slab_gap_eV": 2.143, "highest_filled_state_shares": {"O": 0.92, "Si": 0.0, "Hf": 0.03, "Ba": 0.05, "Po": 0.0}, "lowest_empty_state_shares": {"O": 0.49, "Si": 0.04, "Hf": 0.0, "Ba": 0.01, "Po": 0.46}, "threshold_shift_V": -2.191, "largest_force_left_eV_per_angstrom": 0.067, "dopants": {"Ba": {"effective_coordination_number": 4.6, "oxygen_bond_angstrom": 2.652, "share_of_its_oxygens_on_Si": 0.5, "share_of_its_oxygens_on_Hf": 0.55}, "Po": {"effective_coordination_number": 3.36, "oxygen_bond_angstrom": 2.041, "share_of_its_oxygens_on_Si": 0.86, "share_of_its_oxygens_on_Hf": 0.0}}, "Si_O_Si_bridges": 41, "oxygens_on_one_Si": 14, "O_O_bonds": 0}, "structure_from_the_learned_potentials": {"cell_angstrom": [10.5, 10.5, 30.0], "elements": "O O O O O Si Si O Si Si Si Si O O O O O O Si O O O Si O Si Si O Si Si O O O O O O Si O O O O Si O O O O Si Si Si O O O Si Si Si O O O O O O O Si O O O Si O O Si Si O O Hf Hf O Hf Hf O Hf O O O O O Hf O O O O Hf O O Hf Hf Hf Hf Hf O Hf O O Hf Hf O O O O O O O O Hf O O Hf O Hf O O O O O Hf O O Hf O O O O O Hf O O O O Hf O Hf O O O Hf O O Ba O O Ba Ba O O Ba Po Ba Po O O O O Ba O", "tags": "111000101010110100111100010011000101110011101011010100111101110001110000212121122211121111122121111122212111222222222221211111122122211121121222111111111111111111", "positions_angstrom": [[9.87, 2.485, 14.952], [1.595, 1.323, 13.983], [9.773, 9.82, 10.39], [3.056, 2.138, 5.384], [9.836, 2.84, 7.677], [6.588, 8.017, 8.634], [7.489, 7.149, 13.906], [6.633, 6.939, 7.43], [2.953, 8.231, 9.477], [5.746, 5.693, 6.942], [6.031, 3.759, 11.186], [9.728, 3.36, 6.123], [4.12, 1.473, 13.485], [6.602, 0.788, 13.997], [7.892, 8.933, 8.479], [0.731, 4.236, 11.042], [4.562, 0.267, 6.552], [6.863, 2.815, 7.617], [6.417, 6.106, 11.144], [2.347, 2.24, 11.633], [9.813, 0.028, 13.799], [6.486, 7.214, 10.018], [1.737, 2.535, 6.218], [1.404, 1.349, 7.294], [3.181, 6.99, 6.797], [0.297, 6.974, 9.496], [0.522, 5.616, 8.626], [4.098, 9.515, 7.418], [6.719, 9.86, 13.223], [5.35, 9.695, 12.405], [2.936, 9.624, 8.57], [5.341, 8.984, 8.307], [10.031, 4.957, 6.248], [2.742, 10.169, 12.206], [1.696, 6.51, 6.396], [0.841, 2.623, 11.125], [3.96, 8.337, 10.723], [5.077, 5.125, 11.396], [3.284, 7.019, 8.432], [5.412, 4.876, 8.303], [3.901, 8.97, 12.219], [0.551, 1.841, 9.764], [7.35, 4.744, 10.914], [1.871, 3.975, 6.986], [6.19, 2.812, 12.435], [6.883, 3.196, 6.022], [2.71, 1.177, 12.793], [5.608, 2.092, 13.784], [3.531, 8.483, 6.295], [5.473, 3.149, 14.926], [0.426, 2.668, 5.262], [3.859, 6.184, 17.305], [5.512, 3.273, 8.417], [0.095, 1.511, 8.25], [9.877, 6.727, 10.861], [10.218, 8.107, 8.479], [1.571, 7.737, 10.163], [6.673, 6.826, 12.54], [6.562, 4.777, 5.893], [3.597, 7.975, 13.392], [10.283, 2.174, 12.297], [9.348, 9.431, 8.881], [9.449, 0.382, 8.152], [4.343, 6.039, 6.217], [8.344, 2.953, 5.415], [10.435, 1.542, 13.824], [5.559, 2.844, 9.96], [9.096, 7.288, 13.558], [0.892, 5.282, 7.088], [4.426, 1.811, 6.175], [4.299, 2.592, 7.598], [5.72, 2.302, 5.327], [7.403, 1.768, 24.308], [0.364, 2.756, 20.615], [2.15, 0.625, 24.727], [0.436, 8.045, 20.571], [3.902, 1.775, 24.307], [5.642, 9.422, 20.967], [9.145, 0.19, 19.515], [2.147, 5.878, 24.735], [0.399, 3.028, 22.729], [9.15, 8.318, 24.677], [5.577, 6.896, 20.765], [0.495, 6.649, 18.981], [3.915, 2.677, 20.603], [5.654, 0.624, 24.731], [9.285, 5.415, 17.232], [2.477, 5.297, 17.21], [3.813, 6.716, 18.88], [7.411, 2.737, 20.59], [9.136, 1.602, 20.974], [0.397, 5.553, 22.92], [3.897, 7.028, 24.305], [2.14, 0.185, 19.15], [9.15, 9.686, 23.198], [5.697, 5.34, 19.446], [7.404, 7.999, 20.61], [7.501, 1.35, 18.988], [9.186, 5.446, 19.239], [9.158, 4.162, 20.992], [9.147, 5.876, 24.738], [0.399, 1.771, 24.308], [5.651, 9.689, 23.202], [3.946, 1.398, 18.988], [5.649, 5.88, 24.734], [3.802, 9.374, 19.029], [2.108, 1.648, 20.678], [7.36, 4.088, 19.042], [7.402, 0.303, 22.91], [5.649, 3.066, 24.682], [9.151, 3.063, 24.69], [2.149, 9.692, 23.199], [2.146, 8.319, 24.671], [0.399, 8.279, 22.718], [7.4, 7.025, 24.307], [0.399, 0.306, 22.912], [9.149, 4.435, 23.215], [7.409, 3.026, 22.729], [5.646, 8.321, 24.677], [2.14, 9.415, 21.042], [3.9, 8.28, 22.719], [2.028, 0.425, 17.198], [2.116, 5.372, 19.493], [2.195, 6.883, 20.85], [0.331, 9.399, 19.072], [5.64, 0.196, 19.146], [2.07, 4.149, 21.122], [7.404, 8.275, 22.721], [3.899, 5.552, 22.922], [5.738, 4.154, 21.103], [3.903, 0.306, 22.915], [5.65, 4.44, 23.212], [2.152, 3.066, 24.682], [3.885, 4.197, 19.303], [9.188, 6.928, 20.739], [7.554, 9.294, 19.081], [0.398, 7.027, 24.304], [7.373, 6.589, 19.057], [3.876, 8.125, 20.584], [9.148, 0.62, 24.728], [9.163, 9.42, 21.109], [7.402, 5.552, 22.921], [2.147, 4.439, 23.211], [3.902, 3.028, 22.725], [0.485, 4.106, 19.087], [0.45, 6.911, 16.354], [1.101, 5.689, 13.644], [3.834, 7.317, 16.178], [3.95, 5.632, 14.029], [1.182, 2.766, 16.859], [0.201, 1.452, 18.965], [7.897, 9.604, 12.13], [6.703, 7.95, 16.976], [9.858, 9.071, 12.291], [3.756, 9.936, 15.816], [10.096, 5.264, 12.462], [5.317, 5.449, 17.322], [5.714, 10.268, 17.234], [7.16, 6.111, 15.025], [5.69, 1.66, 20.775], [7.502, 3.74, 16.373], [6.948, 8.668, 14.339]]}, "structure_after_r2SCAN": {"cell_angstrom": [10.5, 10.5, 30.0], "elements": "O O O O O Si Si O Si Si Si Si O O O O O O Si O O O Si O Si Si O Si Si O O O O O O Si O O O O Si O O O O Si Si Si O O O Si Si Si O O O O O O O Si O O O Si O O Si Si O O Hf Hf O Hf Hf O Hf O O O O O Hf O O O O Hf O O Hf Hf Hf Hf Hf O Hf O O Hf Hf O O O O O O O O Hf O O Hf O Hf O O O O O Hf O O Hf O O O O O Hf O O O O Hf O Hf O O O Hf O O Ba O O Ba Ba O O Ba Po Ba Po O O O O Ba O", "tags": "111000101010110100111100010011000101110011101011010100111101110001110000212121122211121111122121111122212111222222222221211111122122211121121222111111111111111111", "positions_angstrom": [[9.848, 2.423, 15.057], [1.581, 1.351, 14.09], [9.674, 9.76, 10.449], [3.056, 2.138, 5.384], [9.836, 2.84, 7.677], [6.588, 8.017, 8.634], [7.349, 7.157, 13.91], [6.633, 6.939, 7.43], [2.944, 8.232, 9.498], [5.746, 5.693, 6.942], [6.003, 3.75, 11.207], [9.728, 3.36, 6.123], [4.083, 1.54, 13.548], [6.527, 0.807, 14.116], [7.892, 8.933, 8.479], [0.626, 4.126, 11.055], [4.562, 0.267, 6.552], [6.863, 2.815, 7.617], [6.327, 6.11, 11.158], [2.287, 2.149, 11.683], [9.895, -0.057, 13.924], [6.444, 7.204, 10.011], [1.737, 2.535, 6.218], [1.404, 1.349, 7.294], [3.181, 6.99, 6.797], [0.278, 6.976, 9.494], [0.522, 5.616, 8.626], [4.098, 9.515, 7.418], [6.628, 9.885, 13.332], [5.296, 9.748, 12.451], [2.936, 9.624, 8.57], [5.341, 8.984, 8.307], [10.031, 4.957, 6.248], [2.697, 10.125, 12.367], [1.696, 6.51, 6.396], [0.782, 2.522, 11.178], [3.908, 8.367, 10.778], [5.013, 5.094, 11.385], [3.284, 7.019, 8.432], [5.412, 4.876, 8.303], [3.876, 8.954, 12.311], [0.527, 1.78, 9.778], [7.305, 4.768, 10.965], [1.871, 3.975, 6.986], [6.157, 2.774, 12.436], [6.883, 3.196, 6.022], [2.679, 1.154, 12.9], [5.576, 2.125, 13.83], [3.531, 8.483, 6.295], [5.502, 3.238, 14.925], [0.426, 2.668, 5.262], [3.829, 5.77, 17.546], [5.512, 3.273, 8.417], [0.095, 1.511, 8.25], [9.852, 6.679, 10.824], [10.217, 8.123, 8.482], [1.558, 7.727, 10.155], [6.52, 6.886, 12.531], [6.562, 4.777, 5.893], [3.678, 7.935, 13.487], [10.246, 2.041, 12.358], [9.338, 9.439, 8.913], [9.449, 0.382, 8.152], [4.343, 6.039, 6.217], [8.344, 2.953, 5.415], [10.424, 1.496, 13.923], [5.576, 2.841, 9.955], [8.936, 7.321, 13.484], [0.892, 5.282, 7.088], [4.426, 1.811, 6.175], [4.299, 2.592, 7.598], [5.72, 2.302, 5.327], [7.377, 1.277, 24.577], [0.332, 2.287, 20.874], [2.124, 0.133, 24.996], [0.414, 7.573, 20.876], [3.877, 1.284, 24.576], [5.631, 8.937, 21.221], [9.121, -0.284, 19.8], [2.122, 5.387, 25.004], [0.374, 2.537, 22.998], [9.124, 7.827, 24.945], [5.522, 6.4, 21.054], [0.49, 6.158, 19.338], [3.889, 2.199, 20.862], [5.629, 0.133, 24.999], [9.176, 5.344, 17.497], [2.428, 4.91, 17.471], [3.79, 6.258, 19.13], [7.393, 2.276, 20.845], [9.119, 1.127, 21.244], [0.372, 5.062, 23.189], [3.872, 6.537, 24.574], [2.128, -0.297, 19.418], [9.125, 9.195, 23.467], [5.664, 4.876, 19.708], [7.354, 7.531, 20.892], [7.485, 0.871, 19.28], [9.133, 5.022, 19.515], [9.129, 3.684, 21.233], [9.122, 5.385, 25.007], [0.374, 1.28, 24.577], [5.626, 9.198, 23.471], [3.912, 0.926, 19.218], [5.624, 5.389, 25.003], [3.788, 8.902, 19.302], [2.085, 1.166, 20.924], [7.355, 3.639, 19.256], [7.377, -0.188, 23.179], [5.624, 2.575, 24.951], [9.125, 2.572, 24.959], [2.124, 9.201, 23.468], [2.121, 7.828, 24.94], [0.374, 7.788, 22.987], [7.375, 6.534, 24.576], [0.374, -0.185, 23.181], [9.124, 3.944, 23.484], [7.384, 2.535, 22.998], [5.621, 7.829, 24.946], [2.086, 8.939, 21.276], [3.875, 7.789, 22.988], [1.97, -0.12, 17.425], [2.106, 4.885, 19.768], [2.197, 6.392, 21.134], [0.291, 8.854, 19.273], [5.624, -0.281, 19.433], [2.041, 3.654, 21.367], [7.379, 7.784, 22.989], [3.873, 5.061, 23.191], [5.725, 3.671, 21.338], [3.878, -0.185, 23.183], [5.624, 3.949, 23.481], [2.126, 2.574, 24.951], [3.867, 3.718, 19.54], [9.143, 6.449, 20.999], [7.551, 8.819, 19.354], [0.373, 6.536, 24.573], [7.296, 6.142, 19.346], [3.851, 7.638, 20.864], [9.123, 0.128, 24.997], [9.162, 8.932, 21.37], [7.376, 5.061, 23.19], [2.122, 3.948, 23.48], [3.876, 2.537, 22.994], [0.444, 3.634, 19.302], [0.572, 6.922, 17.019], [1.099, 5.815, 13.402], [3.763, 6.926, 16.422], [4.013, 5.565, 14.178], [1.157, 2.291, 17.125], [0.189, 0.955, 19.228], [7.851, 9.732, 12.272], [6.829, 7.502, 17.222], [9.741, 9.072, 12.395], [3.831, 9.578, 16.073], [10.069, 5.261, 12.398], [5.302, 5.062, 17.527], [5.749, 9.782, 17.503], [7.053, 6.045, 14.971], [5.658, 1.179, 21.021], [7.513, 3.628, 16.513], [6.819, 8.656, 14.41]]}, "run_times": ["melt and quench of 2 cells with the learned potential PET-MAD, 64 runs (162 atoms): 1,970 to 12,846 s each on 4 vCPUs (AMD EPYC, Intel Xeon).", "r²SCAN relaxation, 128 runs (162 atoms): 371 to 2,532 s each on 16 vCPUs (AMD EPYC, Intel Xeon).", "HSE06 single point, 4 runs (162 atoms): 584 to 1,464 s each on 16 vCPUs (AMD EPYC, Intel Xeon)."]}